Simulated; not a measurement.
{"formula": "Ba3GeO4", "space_group": "Pmn2_1", "property": "effective masses", "method": {"name": "r²SCAN without spin–orbit coupling or phonons, as the bare bands' conductivity masses, averaged over each edge's carriers at 300 K", "program": "The DFT code and BoltzTraP2 26.3.1", "known_error": "In our tests against HSE06 with spin–orbit coupling, r²SCAN's mean masses were 8% off for the electrons of 12 semiconductors and 13% off for the holes of nine, which were mostly too light."}, "notes": ["A carrier's mass is the harmonic mean over directions.", "The distance to the next band is the least at one k-point, among the states within 0.1 eV of the edge.", "Coordinates of k are in the reciprocal axes of the conventional cell.", "The remaining notes are on the crystal's structure and ground state.", "The gap in r²SCAN is typically 20 to 30% too narrow, by our tests."], "values": {"electron_mass_mₑ": 1.3, "electron_masses_by_direction_mₑ": {"along a": 0.77, "along b": 2.0, "along c": 2.0}, "electron_density_of_states_mass_mₑ": 2.2, "effective_density_of_conduction_states_at_300_K_per_cm3": 8e+19, "conduction_bottom_at": "zone-boundary point k = (0.5, 0.5, 0.5)", "distance_to_the_next_conduction_band_eV": 0.0, "hole_mass_mₑ": 1.0, "hole_masses_by_direction_mₑ": {"along a": 0.59, "along c": 1.7, "along b": 1.7}, "hole_density_of_states_mass_mₑ": 1.8, "effective_density_of_valence_states_at_300_K_per_cm3": 5.9e+19, "valence_top_at": "zone-boundary point k = (0.5, 0.5, 0.5)", "distance_to_the_next_valence_band_eV": 0.0}, "structure": {"cell": {"a": 11.171, "b": 5.403, "c": 5.411}, "sites": [["Ba", "2a", 0, 0.2522, 0], ["Ba", "4b", 0.2497, 0.2504, 0.5035], ["Ge", "2a", 0, 0.7278, 0.5251], ["O", "2a", 0, 0.3963, 0.4919], ["O", "2a", 0, 0.7602, 0.8564], ["O", "4b", 0.2301, 0.2546, 0.0121]], "relaxed_in": "r²SCAN", "starting_structure": "a calculated one from the Alexandria database"}, "ground_state": {"method": "r²SCAN", "program": "dft", "energy_above_hull_meV_per_atom": 127, "magnetic_order": "none"}, "notes_on_the_results": {"notes": ["Two bands meet at the conduction bottom.", "Two bands meet at the valence top."]}, "run_times": {"this_property": ["r²SCAN single point with band energies, 5 runs (16 atoms, 36 k-points): from 12 s (bands at 42 k-points) to 41 s (bands at 320 k-points) on 16 vCPUs, summing to 2.1 min.", "BoltzTraP2, band interpolation and Boltzmann transport (16 atoms, 10 bands, 503 irreducible k-points): 4 s on 4 vCPUs (Intel Xeon).", "Together these used 34 vCPU-minutes."]}}